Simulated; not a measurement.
{"formula": "Ba3Al4O9", "space_group": "P-1", "property": "point defect", "of": {"defect": "interstitial O"}, "method": {"name": "HSE06 supercell at one k-point, with the atoms held where r²SCAN left them after a search in PBEsol, and corrected for its size", "program": "VASP 6.6.1, with our DFT code for the band gap and the permittivities, and pydefect 0.10.1 for the correction", "known_error": "This sort of defect wasn't checked systematically, but donors' levels deeper than 0.1 eV were 0.3 eV from measured ones on average, and anion vacancies' 0.5 eV."}, "notes": ["Charges from 0 to −2 were calculated, in a supercell of 96 atoms whose images lie 12.1 Å apart. There, at one mean-value k-point, away from Γ, VASP relaxed nine defect structures with PBEsol, and then, with r²SCAN, the best at each charge that the defect held. A relaxation stops, often at its first step in the second functional, once it is predicted to gain under 4 meV more in the first or 8 meV in the second, and that gain is counted. One that runs out of steps may have up to 50 meV left. The size correction (after Kumagai and Oba) uses a static permittivity of 8.7 to 10.1 by axis.", "Only its likeliest places were calculated, so a lower one may have been missed. Only the nearest neighbours are listed, so longer bonds may be left out.", "The remaining notes are on the crystal's structure and ground state.", "The gap in r²SCAN is typically 20 to 30% too narrow, by our tests."], "caution": "Some of these results are doubtful; see the notes after them.", "values": {"host_band_gap_eV": 5.42, "stable_charges": [0, -2], "further_charges_may_be_stable": true, "transition_levels": [{"charges": "0/-2", "above_valence_band_eV": 2.71, "below_conduction_band_eV": 2.71}]}, "structure": {"cell": {"a": 6.934, "b": 8.154, "c": 9.764, "alpha": 85.05, "beta": 73.61, "gamma": 73.7}, "sites": [["Ba", "2i", 0.0485, 0.0545, 0.1945], ["Ba", "2i", 0.1764, 0.5607, 0.1523], ["Ba", "2i", 0.3032, 0.2176, 0.4627], ["Al", "2i", 0.2607, 0.7221, 0.433], ["Al", "2i", 0.3338, 0.5581, 0.7323], ["Al", "2i", 0.414, 0.1848, 0.8057], ["Al", "2i", 0.4339, 0.8225, 0.9112], ["O", "2i", 0.0386, 0.7902, 0.371], ["O", "2i", 0.2044, 0.6995, 0.6196], ["O", "2i", 0.2317, 0.382, 0.7913], ["O", "2i", 0.2809, 0.0292, 0.8796], ["O", "2i", 0.2953, 0.6813, 0.8825], ["O", "2i", 0.3101, 0.2308, 0.1939], ["O", "2i", 0.3985, 0.5183, 0.3546], ["O", "2i", 0.4162, 0.7982, 0.0947], ["O", "2i", 0.4236, 0.8656, 0.3731]], "relaxed_in": "r²SCAN", "starting_structure": "a guess, made by putting other elements into another crystal's structure, and relaxing or resizing it with learned potentials"}, "ground_state": {"method": "r²SCAN", "program": "our DFT code", "energy_above_hull_meV_per_atom": 0, "magnetic_order": "none"}, "notes_on_the_results": {"notes": ["VASP then ran HSE06 on three of the defect's structures and on the perfect cell, with the atoms held. Those are the states that were stable in r²SCAN or might become so, and the hybrid hasn't tested any other charge. The valence-band top is the perfect cell's highest level, moved by r²SCAN's step from its k-point to the true top, and the gap of 5.4 eV is HSE06's by our DFT code.", "As the Fermi level rises through the gap, the defect's charge goes from 0 to −2. (0/−2) lies 2.71 eV above the valence-band top and 2.71 eV below the conduction-band bottom. It takes more than one electron at once (negative U), and there the charge −1 lies 0.20 eV higher. No positive state was found to be stable in the gap.", "Counting from the valence-band top, the study from r²SCAN's energies, in the same gap, has (0/−2) at 2.67 eV.", "At a charge of −2, it has 1 Al at 1.76 Å and 2 Ba at 2.57 Å, and one Al atom has moved 0.8 Å towards it. At a charge of 0, it has 1 O at 1.54 Å.", "At a charge of 0, HSE06 leaves a force of 0.9 eV/Å, net of any in the perfect cell, on an atom, so that state might gain up to some tenths of an eV by relaxing.", "No run was made at a positive charge, since the search stops where PBEsol shows no level of the defect's own for more holes, so such a state isn't ruled out.", "HSE06 often makes so wide a gap too narrow, by a few tenths of an eV or, in the widest, by over 2 eV, so levels may lie further from one edge or both than is given, and one just inside the true gap may be missed."]}, "run_times": {"this_property": ["Our DFT code, r²SCAN single point (32 atoms, 24 k-points): 9 s on 16 vCPUs (AMD EPYC).", "Our DFT code, HSE06 single point with band energies (32 atoms, 12 k-points, bands at 1 k-point): 2.8 min on 16 vCPUs (AMD EPYC).", "Our DFT code, r²SCAN single point with band energies (32 atoms, 48 k-points, bands at 4 k-points): 15 s on 16 vCPUs (AMD EPYC).", "Our DFT code, r²SCAN DFPT Γ-point phonons, permittivity and Born charges with their ground state (32 atoms, 24 k-points, further k-points of its own for the field's response): 89 s on 16 vCPUs (AMD EPYC).", "pydefect, finite-size charge corrections, 8 runs: 2 to 3 s each on 4 vCPUs (AMD EPYC), summing to 19 s.", "Its runs, timed or not, include those on the perfect crystal, and the semilocal search for the defect's structures."]}}